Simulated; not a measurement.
{"property": "capture of carriers at a defect's level", "host": "α-quartz SiO₂", "formula": "SiO2", "space_group": "P3_221", "defect": "Os on a site of Si", "symbol": "Os_Si", "level": "(0/-1)", "method": "Every value is calculated by DFT, and not measured, in our plane-wave PAW DFT code. Each is under its method's name: the screened hybrid HSE06; DD-r²SCAN, which is r²SCAN with a share of 1/ε∞ = 0.417 of unscreened exact exchange; the middle-range hybrid HISS; or plain r²SCAN, whose gap is too narrow. The cell has 144 sites, on r²SCAN's lattice, with one mean-value k-point and smooth cutoffs centred on 510 eV (HSE06 and HISS) and 540 eV (DD-r²SCAN and r²SCAN). Each charge's start came from a search of many sites, shapes and spins in r²SCAN and HSE06. HSE06 relaxed those starts. To find two states that a downhill path joins, one charge's structure is then given the other charge and relaxed. Each method relaxed both states at those spins, and followed each along the line through the minima, with closed shells kept unpolarised. Lower electronic states were searched for at both minima's structures, and not at the other points. The points take a looser SCF tolerance than the default, which moved a test's energy by under 0.2 meV. Where the carrier leaves its orbital on the defect, the difference of the two curves is extended as a straight line. Levels have Kumagai and Oba's correction (Phys. Rev. B 89, 195205), and count from that method's own band edges. The ions beyond the cell are added, as a second vibration that a point charge displaces, to the relaxation energies, Huang–Rhys factors, light, barriers and cross-sections. Cross-sections follow Alkauskas, Yan and Van de Walle (Phys. Rev. B 90, 075202), on each method's anharmonic curves. All take HSE06's electron–phonon coupling with the bands within 26 meV of the edge, uncorrected for the cell's charge, and a point charge's Sommerfeld factor at HSE06's harmonic mean mass. That analysis is by our own code. There is no spin–orbit coupling, dispersion term, vibrational entropy or narrowing of the gap by vibrations.", "lab_check": {"result": "This kind missed most of the marks that were set before it was compared with measurements. Only its levels passed. The figures are HSE06's, mostly for Si, Ge and GaN, and no gate oxide or silicon nitride was checked.", "levels": "Passed in HSE06 and DD-r²SCAN, and missed in the other two. 55 of 57 were found, and missed by 0.13 eV on average (10% of the gap), and by up to 0.67. DD-r²SCAN's missed by 0.13, HISS's by 0.18 and r²SCAN's by 0.28. Differences within a host missed by 0.14 eV, which is 90% of their mean size, though those over 0.2 eV had the right sign in 93% of pairs. The only three in oxides (Ga₂O₃ and ZnO) were all about 0.4 eV too shallow (34 to 71% of their depth). HSE06's gaps of GaN and AlN are 8% too narrow, and the other hybrids' 5 to 16% too wide. Oxides' gaps may be further off.", "relaxation_energies": "Missed. 20 were too large by 0.17 eV on average (53% of the measured mean), as an offset and not a factor, and the other hybrids' were larger still. In GaN about 0.07 eV of that comes from how the measured ones are defined. Changes within a host were good to 28%, and those over 0.1 eV had the right sign in 96% of pairs. Ten phonon energies were 37% too low, largely as they leave out the ions beyond the cell.", "light": "Missed. All 16 energies were too low, by 0.45 eV on average (17%; DD-r²SCAN's missed by 12% and HISS's by 11%) and by up to 1.3 in ZnO, though changes over 0.2 eV within a host all had the right sign. Ten widths in GaN were within 11% on average, but their order was unreliable.", "cross_sections": "Missed badly. 30 of 44 got a value. The 16 that release under three times their relaxation energy were off by a median factor of 10, and by up to 10⁵. The other 14 were off by a median factor of about 6,000, and by up to 10¹⁰ or more, nearly all too low, as were all 7 at attractive centres.", "barriers": "Missed. The cross-sections' own had a value for only 11, which missed by 0.02 eV on average, or as much as their size. Of the 16 classical barriers on the curves, 8 were under 0.1 eV, and the rest were 0.12 to 2.3 eV. So a high barrier or a small cross-section here doesn't show that the real capture is slow."}, "known_error": "A random sample, of 69 levels of 25 defects, was repeated in HSE06 in a cell about twice as large, at one k-point. In gaps over 2 eV the levels moved by 0.3% of the gap on average, the relaxation energies by 1.5% of their mean and the barriers by 5% of theirs. In narrower gaps those were 1.3%, 7% and 27%, the last mostly in a few cases. Cross-sections typically moved under twofold, but at worst by over 10⁵ (in Ge). By the later, fuller set of those repeats, about one in nine distances between the minima, and one in seven Huang–Rhys factors, moved by 10% or more. Searching 26 crossings in all coordinates changed their barriers by about 20% of their mean, and lowered 5 by over 0.1 eV. In a small cell, VASP's HSE06 repeated 172 sums of the two relaxation energies to 0.3% of their mean in the wider gaps, and to 0.5% in the narrower. In one more it ended in another electronic state, and was 55% higher. A barrier that rests on an extended curve is rough. Searching 47 defects again, with three times the random moves, found a state that was over 0.1 eV lower at 5 of their 154 stable charges (3%), all in oxides.", "definitions": "Q is the mass-weighted distance along the straight line from the higher charge's minimum (x = 0) to the lower's (x = 1). A charge's relaxation energy is its energy at the other's structure above its own minimum. Its phonon energy is from the cell's curvature along Q about that minimum, and its Huang–Rhys factor counts the phonons in its relaxation. A barrier on the curves is the least classical energy at which the two states meet, with the carrier at its band's edge. Tunnelling or a crossing off the line can make a real activation energy far lower, and a repulsive centre's field adds to it. Marcus's is (released − λ)²/4λ, for the mean relaxation energy λ, where the two are within twofold. A capture is inverted if it releases more than the final charge's relaxation energy. Light's energies are vertical ones, between the level and that band's edge. They're given where they lie in the gap and both charges keep the carrier on the defect, and don't show that it glows. A width is at half height, for a Gaussian. It takes one vibration along the line for all those in the cell, and so is narrower than they would give wherever soft and stiff ones both take part. A cross-section is for direct capture by many phonons alone, into one final structure, and is the coefficient over √(3kT/m), with the density-of-states mass. It leaves out capture through excited or hydrogen-like states, other vibrations, Auger capture and light, so a real one can be far larger. The carrier is taken to be in its band, though many oxides trap holes by themselves. A host's atom between the sites, with an empty site beside it, has sometimes just swung aside by about 1 Å, with its bonds whole. A small v is a vacancy.", "notes_with_values_in_HSE06_unless_they_name_another_method": ["Some of these results are doubtful; see the notes after them."], "band_gap_eV": {"HSE06": 7.82, "DD-r²SCAN": 10.58, "HISS": 8.97, "r²SCAN": 6.61}, "level_above_valence_band_eV": {"HSE06": 5.28, "DD-r²SCAN": 6.61, "HISS": 5.84, "r²SCAN": 4.33}, "distance_between_the_minima_u½Å": {"HSE06": 5.62, "DD-r²SCAN": 6.13, "HISS": 5.93, "r²SCAN": 5.49}, "longest_move_of_an_atom_Å": {"HSE06": 0.52, "DD-r²SCAN": 0.57, "HISS": 0.55, "r²SCAN": 0.5}, "part_of_each_relaxation_energy_from_ions_beyond_the_cell_eV": 0.33, "states": [{"charge": 0, "net_spin_μB": 0, "structure_in_HSE06": "One Os lies on a 4-fold site of Si, with 4 O at 1.82 to 1.92 Å.", "relaxation_energy_eV": {"HSE06": 1.89, "DD-r²SCAN": 2.18, "HISS": 2.0, "r²SCAN": 1.9}, "phonon_energy_meV": {"HSE06": 20, "DD-r²SCAN": 19, "HISS": 19, "r²SCAN": 20}, "Huang_Rhys_factor": {"HSE06": 82.0, "DD-r²SCAN": 98.0, "HISS": 89.0, "r²SCAN": 81.0}}, {"charge": -1, "net_spin_μB": 1, "structure_in_HSE06": "One Os lies on a 4-fold site of Si, with 4 O at 1.93 to 1.96 Å.", "relaxation_energy_eV": {"HSE06": 1.58, "DD-r²SCAN": 1.96, "HISS": 1.73, "r²SCAN": 1.59}, "phonon_energy_meV": {"HSE06": 25, "DD-r²SCAN": 26, "HISS": 25, "r²SCAN": 26}, "Huang_Rhys_factor": {"HSE06": 52.0, "DD-r²SCAN": 65.0, "HISS": 58.0, "r²SCAN": 52.0}}], "electron_capture": {"reaction": "Os_Si(0) + e⁻ → Os_Si(-1)", "centre": "neutral", "energy_released_eV": {"HSE06": 2.55, "DD-r²SCAN": 3.97, "HISS": 3.14, "r²SCAN": 2.27}, "barrier_rests_on_an_extended_curve_in": "HSE06, DD-r²SCAN, HISS and r²SCAN", "barrier_on_the_curves_eV": {"HSE06": 0.06, "DD-r²SCAN": "0.7 to 1.1, by where the extension begins", "r²SCAN": 0.05}, "Marcus's_barrier_eV": {"HSE06": 0.09, "DD-r²SCAN": 0.44, "HISS": 0.22, "r²SCAN": 0.04}, "emitted_light_eV": {"HSE06": 0.96, "DD-r²SCAN": 2.01, "HISS": 1.4, "r²SCAN": 0.68}, "its_width_at_0_K_eV": {"DD-r²SCAN": 0.55}, "absorbed_light_that_frees_the_carrier_eV": {"HSE06": 4.43, "DD-r²SCAN": 6.15, "HISS": 5.14, "r²SCAN": 4.17}, "doubts_on_the_cross_section": "The coupling along the line is very weak, as it is where symmetry forbids it, so other vibrations, or a band just past the edge, may carry the capture.", "direct_multiphonon_cross_section_at_300_K_cm²": {"HSE06": 2.7e-17, "HISS": 2.5e-18, "r²SCAN": 4.3e-17}, "its_range_among_the_hybrids_in_decades": 1.0, "in_HSE06": {"coupling_eV_per_u½Å": 0.0018, "coupling_taken_at": "Os_Si(-1)", "Sommerfeld_factor_at_300_K": 1.0, "coefficient_at_300_K_cm³_per_s": 4.6e-10, "cross_section_cm²": {"150 K": 2.4e-17, "450 K": 3e-17}, "its_activation_energy_near_300_K_eV": 0.01}}, "hole_capture": {"reaction": "Os_Si(-1) + h⁺ → Os_Si(0)", "centre": "attractive", "energy_released_eV": {"HSE06": 5.28, "DD-r²SCAN": 6.61, "HISS": 5.84, "r²SCAN": 4.33}, "barrier_rests_on_an_extended_curve_in": "HSE06, DD-r²SCAN, HISS and r²SCAN", "barrier_on_the_curves_eV": {"HSE06": "over 2.5", "DD-r²SCAN": "over 2.5"}, "Marcus's_barrier_eV": {"HSE06": 1.81, "DD-r²SCAN": 2.49, "HISS": 2.11, "r²SCAN": 0.96}, "emitted_light_eV": {"HSE06": 3.39, "DD-r²SCAN": 4.43, "HISS": 3.84, "r²SCAN": 2.43}, "its_width_at_0_K_eV": {"HSE06": 0.6, "DD-r²SCAN": 0.63, "r²SCAN": 0.62}, "absorbed_light_that_frees_the_carrier_eV": {"HSE06": 6.86, "DD-r²SCAN": 8.57, "HISS": 7.57, "r²SCAN": 5.92}, "doubts_on_the_cross_section": "An attractive centre often captures much faster through its hydrogen-like states.", "direct_multiphonon_cross_section_at_300_K_cm²": {"HSE06": "under 1e-24", "DD-r²SCAN": "under 1e-24", "HISS": "under 1e-24", "r²SCAN": 3e-22}, "in_HSE06": {"coupling_eV_per_u½Å": 0.02, "coupling_taken_at": "Os_Si(-1)", "Sommerfeld_factor_at_300_K": 63.0}}, "agreement_between_methods": {"the_level_lies": {"in the gap's upper half": "HSE06, DD-r²SCAN, HISS and r²SCAN"}, "the_lower_barrier_on_the_curves_is": {"the electron's": "HSE06, HISS and r²SCAN"}, "the_electron's_capture_is": {"inverted": "HSE06, DD-r²SCAN, HISS and r²SCAN"}, "the_hole's_capture_is": {"inverted": "HSE06, DD-r²SCAN, HISS and r²SCAN"}, "range_of_λ_among_the_hybrids_as_percent_of_its_mean": 18}, "atoms_in_HSE06": {"orbital_that_takes_the_carrier": "By Löwdin's projections at x = 0.4 and one k-point, which can make like atoms differ, it has 65% on Os1 (mostly d), 13% on O3 (mostly p), 11% on O2 (mostly p) and 6% on O1 (mostly p), and 0% on the half of the atoms that is furthest from the defect.", "columns": "atom | place at x = 0, in Å from the defect's middle | move to x = 1, in Å | moments at x = 0 and 1, in μB | Bader charges likewise", "nearest_atoms": ["Os1 | 0.00 0.00 0.00 | 0.12 0.02 0.12 | 0.00 0.75 | 1.97 1.59", "O1 | 0.01 -1.33 -1.24 | -0.24 0.03 -0.02 | 0.00 -0.01 | -1.30 -1.42", "O2 | -0.79 -0.49 1.62 | -0.04 -0.44 -0.10 | 0.00 0.15 | -1.33 -1.43", "O3 | -0.03 1.71 -0.77 | 0.26 -0.22 -0.40 | 0.00 0.09 | -1.31 -1.43", "O4 | 1.57 0.62 0.91 | -0.11 0.23 0.31 | 0.00 -0.02 | -1.34 -1.41", "Si1 | -1.26 2.12 -1.75 | 0.14 -0.11 -0.06 | 0.00 0.00 | 3.33 3.33", "Si2 | -2.34 -0.24 2.04 | 0.08 -0.16 -0.06 | 0.00 0.01 | 3.33 3.33", "Si3 | 1.17 -2.36 -1.75 | -0.21 0.10 0.06 | 0.00 0.01 | 3.34 3.33"]}, "curves_in_HSE06": {"columns": "x | Q in u½Å | the cell's energy in eV above its own minimum, of Os_Si(0) | of Os_Si(-1). Brackets mark a point that the curve leaves out, as one charge's electrons are changing their state there or before it, and a dash one that wasn't obtained.", "points": ["-1.15 | -6.49 | 2.630 | –", "-0.89 | -5.01 | 1.437 | –", "-0.62 | -3.49 | 0.637 | (2.308)", "-0.31 | -1.75 | 0.148 | (1.814)", "0.00 | 0.00 | 0.000 | (1.251)", "0.20 | 1.12 | 0.057 | (0.918)", "0.40 | 2.25 | 0.232 | 0.639", "0.60 | 3.37 | 0.537 | 0.322", "0.80 | 4.50 | 0.990 | 0.090", "1.00 | 5.62 | 1.557 | 0.000", "1.26 | 7.06 | 2.392 | 0.176", "1.47 | 8.24 | (3.262) | 0.603", "1.71 | 9.62 | (4.574) | 1.427", "1.95 | 10.96 | – | 2.605"]}, "host_crystal": {"primitive_cell_Å": ["4.9192 0.0000 0.0000", "-2.4596 4.2602 0.0000", "0.0000 0.0000 5.4160"], "supercell_matrix": [[-2, 1, 0], [-2, -3, 0], [2, 1, 2]], "nearest_image_Å": 13, "means_over_directions_in_r²SCAN": {"optical_permittivity": 2.4, "static_permittivity": 4.5, "mean_longitudinal_optical_phonon_meV": 124}, "masses_of_one_band_and_valley_in_HSE06": {"electron": {"density_of_states": 0.49, "harmonic_mean": 0.49}, "hole": {"density_of_states": 4.2, "harmonic_mean": 3.0}}}, "notes_on_the_results": {"notes_with_values_in_HSE06_unless_they_name_another_method": ["In the search for starts Os_Si(0) had another spin within 0.1 eV, so its spin is undecided.", "At the other charge's structure Os_Si(0) has a lower electronic state than the one whose values are given: by 0.64 eV in HSE06 (net spin 2 μB), 1.18 eV in DD-r²SCAN (net spin 4 μB), 0.76 eV in HISS (net spin 4 μB) and 0.78 eV in r²SCAN (net spin 2 μB).", "This Os_Si(-1) lies 0.61 eV above the lowest that was found at that charge, which has a net spin of 3 μB against this one's 1. The level between the two charges' lowest states is at 4.67 eV from the valence band's edge.", "At its own structure Os_Si(-1) has a lower electronic state than the one whose values are given: by 0.55 eV in HSE06 (net spin 3 μB), 0.67 eV in DD-r²SCAN (net spin 3 μB), 0.58 eV in HISS (net spin 3 μB) and 0.53 eV in r²SCAN (net spin 3 μB).", "At the other charge's structure Os_Si(-1) has a lower electronic state than the one whose values are given: by 0.08 eV in DD-r²SCAN (net spin 1 μB).", "One carrier changes the net spin by only 1 μB, so no single capture joins the two charges' lowest states.", "In HSE06, HISS and r²SCAN the carrier changes its orbital on the defect between the minima. The curves keep to one orbital, so barriers beyond that change are less sure.", "In DD-r²SCAN, HISS and r²SCAN a second electron changes its orbital between the two states, so a real capture probably passes through an excited state.", "A level that involves a strongly relaxed state can depend on the cell. "]}, "run_times": ["HSE06 relaxation and search for lower electronic states in our DFT code, 2 runs (144 atoms): 18 to 46 s each on one H200.", "HSE06 relaxation and search for lower electronic states in our DFT code, 2 runs (144 atoms): 42 to 49 s each on one H100.", "HSE06 in our DFT code: both charges' relaxations, the points of both curves, and the searches for lower electronic states (144 atoms): 233 s on one H200.", "HSE06 relaxation of the perfect supercell, and band edges in the primitive cell, in our DFT code (144 atoms): 15 s on one H200.", "HSE06 electron–phonon couplings with the band edges in our DFT code (144 atoms): 120 s on one H200.", "DD-r²SCAN in our DFT code: both charges' relaxations, the points of both curves, and the searches for lower electronic states (144 atoms): 428 s on one H200.", "DD-r²SCAN relaxation of the perfect supercell, and band edges in the primitive cell, in our DFT code (144 atoms): 14 s on one H200.", "HISS in our DFT code: both charges' relaxations, the points of both curves, and the searches for lower electronic states (144 atoms): 343 s on one H200.", "HISS relaxation of the perfect supercell, and band edges in the primitive cell, in our DFT code (144 atoms): 24 s on one H200.", "r²SCAN in our DFT code: both charges' relaxations, the points of both curves, and the searches for lower electronic states (144 atoms): 617 s on 32 vCPUs (AMD EPYC).", "r²SCAN relaxation of the perfect supercell, and band edges in the primitive cell, in our DFT code (144 atoms): 10 s on 32 vCPUs (AMD EPYC)."]}